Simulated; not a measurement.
{"formula": "Dy2Co12P7", "space_group": "P-6", "property": "electric field gradients and quadrupole couplings", "method": {"name": "r²SCAN", "program": "our DFT code", "known_error": "In our tests on 74 crystals, none a known magnet or with a U, 83 quadrupole couplings lay typically 10% from the measured ones, but small ones can be far off, and in four salts with nearly degenerate d orbitals Fe's Mössbauer splittings were mostly 1.6 to 3 times too large."}, "notes": ["The gradients are for atoms at rest. Vzz is the tensor's principal value of largest size. A coupling is the size of eQVzz/h, for the isotope's tabulated quadrupole moment Q (Stone, IAEA, INDC(NDS)-0833, 2021). A site's number counts its element's sites in the structure's order.", "The gradients are those of the magnetic state, whose order, uneven filling of the orbitals or slight distortion can give a site a gradient or an asymmetry that the structure's symmetry forbids. Where it makes a site's atoms differ, the largest is given. An NQR line leaves out the hyperfine field of that order, which would split it.", "In our tests on five metals of lanthanides with 4f in the core, each relaxed in both codes, our DFT code's and VASP's gradients at atoms other than the lanthanide and Pt differed by up to a quarter, and small ones and their asymmetries by more.", "Any hyperfine field from the 4f moments of Dy is left out.", "The remaining notes are on the crystal's structure and ground state.", "Dy is calculated as trivalent, with its 4f electrons held in the core, so their moment and levels are left out. Its PAW file is pslibrary's, regenerated with an added f projector that was set by agreement with VASP.", "r²SCAN can give a metal moments that are too large, or that the real one lacks, and can choose the wrong order."], "caution": "Some of these results are doubtful; see the notes after them.", "structure": {"cell": {"a": 8.896, "c": 3.629}, "sites": [["Dy", "1a", 0, 0, 0], ["Dy", "1d", "1/3", "2/3", 0.5], ["Co", "3j", 0.0947, 0.3931, 0], ["Co", "3j", 0.393, 0.2142, 0], ["Co", "3k", 0.0501, 0.7654, 0.5], ["Co", "3k", 0.5471, 0.1209, 0.5], ["P", "1e", "2/3", "1/3", 0], ["P", "3j", 0.078, 0.6344, 0], ["P", "3k", 0.2628, 0.042, 0.5]], "relaxed_in": "r²SCAN", "starting_structure": "a calculated one from the Materials Project"}, "values": {"sites": {"Dy1": {"Vzz_1e21_V_per_m2": null}, "Dy2": {"Vzz_1e21_V_per_m2": null}, "Co1": {"Vzz_1e21_V_per_m2": -2.65, "asymmetry": 0.5, "Vzz_axis": "at right angles to c", "isotope": "59Co", "quadrupole_coupling_size_MHz": 26.9, "highest_NQR_line_MHz": 5.61}, "Co2": {"Vzz_1e21_V_per_m2": -2.13, "asymmetry": 0.46, "Vzz_axis": "at right angles to c (towards a neighbouring P)", "isotope": "59Co", "quadrupole_coupling_size_MHz": 21.6, "highest_NQR_line_MHz": 4.54}, "Co3": {"Vzz_1e21_V_per_m2": 2.1, "asymmetry": 0.92, "Vzz_axis": "at right angles to c (towards a neighbouring P)", "isotope": "59Co", "quadrupole_coupling_size_MHz": 21.3, "highest_NQR_line_MHz": 4.15}, "Co4": {"Vzz_1e21_V_per_m2": -5.23, "asymmetry": 0.75, "Vzz_axis": "at right angles to c (towards a neighbouring P)", "isotope": "59Co", "quadrupole_coupling_size_MHz": 53.1, "highest_NQR_line_MHz": 10.7}, "P1": {"Vzz_1e21_V_per_m2": 4.56, "asymmetry": 0.0}, "P2": {"Vzz_1e21_V_per_m2": -2.39, "asymmetry": 0.13}, "P3": {"Vzz_1e21_V_per_m2": 0.52, "asymmetry": 0.79}}}, "ground_state": {"method": "r²SCAN", "program": "our DFT code", "energy_above_hull_meV_per_atom": 0, "magnetic_order_without_4f_moments": "ferromagnetic"}, "notes_on_the_results": {"notes": ["In 10²¹ V/m², Vzz comes out as −0.65 (asymmetry 0.00) at Dy1 and −2.76 (asymmetry 0.00) at Dy2. That isn't given as a value, since the 4f electrons are frozen as a round shell, which leaves out their own gradient.", "By Löwdin's projections, Co1's d orbitals hold 7.97 electrons, and dxy + dx²−y² − (dxz + dyz)/2 − dz² is −0.02, with z along the axis of Vzz; Co2's d orbitals hold 8.01 electrons, and dxy + dx²−y² − (dxz + dyz)/2 − dz² is −0.01, with z along the axis of Vzz; Co4's d orbitals hold 7.87 electrons, and dxy + dx²−y² − (dxz + dyz)/2 − dz² is −0.10, with z along the axis of Vzz. These counts move charge from anions to cations, so they compare only between sites with like neighbours, and to about 0.03 electron. A positive imbalance makes Vzz more positive, but uneven p orbitals, which aren't counted, often outweigh it.", "At P1, P2 and P3, a coarser mesh of k-points may change the gradient by up to a quarter, or by 0.04 × 10²¹ V/m² where it is small.", "Where the asymmetry is near 1, Vzz's sign and axis say little."]}, "run_times": {"this_property": ["Our DFT code, r²SCAN single point with electric field gradients, 2 runs (21 atoms, spin-polarised): 2.0 min (504 k-points) and 3.6 min (882 k-points) on 16 vCPUs (AMD EPYC).", "Our DFT code, r²SCAN single point (21 atoms, 504 k-points, spin-polarised): 2.6 min on 16 vCPUs (AMD EPYC).", "Together these used 2.2 vCPU-hours."]}}